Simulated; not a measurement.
{"formula": "HoCdRhO4", "space_group": "Imma", "property": "effective masses", "method": {"name": "r²SCAN without spin–orbit coupling or phonons, as the bare bands' conductivity masses, averaged over each edge's carriers at 300 K", "program": "Our DFT code and BoltzTraP2 26.3.1", "known_error": "We have no test on the edges of a gap that may lie between d levels, whose masses depend strongly on the functional."}, "notes": ["A carrier's mass is the harmonic mean over directions.", "The distance to the next band is the least at one k-point, among the states within 0.1 eV of the edge.", "Real 4f levels, which are left out, can lie within the gap, and then take the place of a band edge.", "Coordinates of k are in the reciprocal axes of the conventional cell.", "The remaining notes are on the crystal's structure and ground state.", "Ho is calculated as trivalent, with its 4f electrons held in the core, so their moment and levels are left out. Its PAW file is pslibrary's, regenerated with an added f projector that was set by agreement with VASP.", "The gap of an oxide of Zn, Cd, In or tetravalent Sn in r²SCAN is often half the real one."], "caution": "Some of these results are doubtful; see the notes after them.", "values": {"electron_mass_mₑ": 0.49, "electron_masses_by_direction_mₑ": {"along b": 0.42, "along c": 0.47, "along a": 0.62}, "electron_density_of_states_mass_mₑ": 0.49, "effective_density_of_conduction_states_at_300_K_per_cm3": 8.6e+18, "conduction_bottom_at": "zone-boundary point k = (0, 0, 1)", "distance_to_the_next_conduction_band_eV": 1.25, "hole_mass_mₑ": 1.6, "hole_masses_by_direction_mₑ": {"along c": 1.2, "along b": 1.8, "along a": 2.2}, "hole_density_of_states_mass_mₑ": 1.7, "effective_density_of_valence_states_at_300_K_per_cm3": 5.5e+19, "valence_top_at": "zone-boundary point k = (0, 0, 1)", "distance_to_the_next_valence_band_eV": 0.02}, "structure": {"cell": {"a": 6.459, "b": 6.713, "c": 8.672}, "sites": [["Ho", "4a", 0, 0, 0], ["Cd", "4e", 0, 0.25, 0.6199], ["Rh", "4c", 0.25, 0.25, 0.25], ["O", "8h", 0, 0.0497, 0.2579], ["O", "8i", 0.2223, 0.25, 0.011]], "relaxed_in": "r²SCAN", "starting_structure": "a calculated one from the Alexandria database"}, "ground_state": {"method": "r²SCAN", "program": "our DFT code", "energy_above_hull_meV_per_atom": 91, "magnetic_order_without_4f_moments": "none"}, "notes_on_the_results": {"notes": ["The gap of these bands, 0.53 eV, is well under HSE06's, 1.88, but HSE06 can overstate the gaps of such compounds, so either may be the nearer."]}, "run_times": {"this_property": ["Our DFT code, r²SCAN single point with band energies (14 atoms, 5×5×5 k-mesh, bands at 54 k-points): 44 s on 4 vCPUs (Intel Xeon).", "Our DFT code, r²SCAN single point with band energies, 4 runs (14 atoms, 5×5×5 k-mesh): from 11 s (bands at 94 k-points) to 18 s (bands at 320 k-points) on 16 vCPUs (Intel Xeon), summing to 60 s.", "BoltzTraP2, band interpolation and Boltzmann transport (14 atoms, 3 bands, 197 irreducible k-points): 4 s on 4 vCPUs (AMD EPYC).", "Together these used 19 vCPU-minutes."]}}